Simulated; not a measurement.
{"material": "amorphous C₇₅H₂₅ at 2.478 g/cm³", "nominal_atomic_percent": {"C": 75.0, "H": 25.0}, "how_its_cells_were_made": "Learned potentials (NEPs) cooled 6 melts of about 120 atoms (starting temperature 4000 K) at 8.8 to 35 K/ps, at the stated density. Of several coolings of each, the amorphous one of lowest energy was annealed by the learned potential PET-MAD. The amorphous ones were 5 from NEP89. VASP, in r²SCAN+rVV10 without spin, then relaxed each glass's atoms at 0 K. Springs hindered gas molecules from forming while it was hot. The density is an input. So fast a quench leaves far more dangling bonds than a real film has, and the composition may really crystallise or unmix.", "remarks": ["Some of these results are doubtful; see the notes after them."], "cell": "Number 2 of 5. One cell's values scatter about the glass's.", "atoms_in_the_cell": {"C": 90, "H": 30}, "structure": {"method": "A learned potential's quench, last relaxed in r²SCAN+rVV10 by our DFT code.", "cubic_cell_side_angstrom": 9.064, "positions_angstrom": {"C": [[4.62, 6.47, 4.86], [1.97, 7.66, 5.39], [7.68, 2.43, 1.35], [1.03, 4.2, 6.01], [2.7, 7.97, 4.21], [5.8, 0.43, 1.64], [7.03, 4.83, 6.93], [1.62, 4.67, 3.94], [5.24, 4.06, 2.5], [1.44, 7.75, 1.42], [2.04, 6.47, 1.95], [0.84, 7.75, 8.07], [4.51, 4.7, 7.01], [7.4, 8.16, 2.95], [6.95, 0.94, 6.88], [1.13, 5.64, 2.85], [7.07, 0.24, 2.15], [0.33, 7.32, 0.42], [0.93, 3.0, 0.88], [4.4, 8.96, 8.56], [6.26, 3.71, 3.52], [0.62, 4.08, 7.5], [6.33, 2.3, 6.99], [3.29, 2.02, 0.29], [1.23, 1.65, 1.35], [3.08, 1.89, 4.51], [2.21, 0.04, 3.37], [5.66, 6.61, 5.92], [1.83, 1.32, 4.12], [2.4, 2.12, 6.78], [4.24, 3.54, 7.93], [2.77, 2.76, 8.07], [2.13, 8.49, 8.29], [6.21, 6.4, 0.62], [1.63, 3.57, 8.57], [0.82, 8.63, 2.52], [0.1, 1.67, 7.57], [4.99, 2.23, 7.67], [3.37, 0.7, 2.48], [0.75, 1.31, 5.13], [6.31, 0.03, 6.11], [3.9, 8.23, 0.73], [8.74, 7.8, 3.1], [1.32, 6.44, 7.45], [8.72, 8.28, 7.24], [2.44, 8.62, 0.67], [3.96, 7.46, 4.02], [3.99, 1.87, 3.36], [5.2, 0.7, 5.38], [8.13, 0.56, 7.67], [6.37, 2.62, 0.96], [1.74, 6.49, 6.01], [6.75, 5.0, 0.64], [8.87, 2.36, 4.67], [4.91, 7.91, 3.09], [6.05, 6.42, 4.41], [0.36, 3.73, 4.74], [5.61, 1.5, 0.81], [7.66, 7.24, 7.05], [8.04, 1.16, 1.8], [7.32, 3.41, 7.12], [8.58, 3.05, 7.47], [2.01, 4.03, 0.89], [5.74, 3.96, 1.04], [0.22, 5.48, 7.88], [4.53, 8.8, 2.01], [2.55, 1.05, 1.17], [7.66, 1.86, 4.39], [6.41, 2.31, 3.9], [0.19, 5.74, 0.41], [3.38, 3.36, 1.15], [8.19, 4.78, 0.92], [3.09, 4.27, 3.59], [6.2, 7.51, 3.45], [5.33, 1.51, 4.03], [4.41, 4.1, 0.31], [1.68, 5.22, 5.39], [1.39, 5.32, 1.32], [6.51, 7.69, 6.41], [3.43, 2.2, 5.76], [4.79, 1.9, 6.24], [3.87, 3.32, 2.63], [4.58, 1.39, 8.87], [7.96, 5.85, 7.21], [8.63, 3.49, 1.13], [8.94, 6.34, 3.36], [1.18, 1.61, 6.52], [3.28, 8.66, 7.62], [0.33, 0.82, 1.9], [5.69, 5.28, 6.65]], "H": [[4.01, 7.16, 0.58], [3.11, 6.45, 2.12], [7.22, 4.14, 3.24], [7.83, 0.51, 8.72], [3.63, 5.28, 6.79], [8.91, 6.19, 4.44], [5.35, 8.57, 8.23], [5.96, 4.13, 4.48], [6.8, 4.75, 8.65], [1.66, 8.54, 5.91], [8.07, 5.82, 2.96], [4.17, 5.17, 0.28], [4.09, 5.57, 5.02], [5.03, 5.13, 2.62], [2.21, 6.14, 8.02], [8.48, 7.86, 0.64], [0.63, 1.58, 8.51], [8.58, 4.4, 4.58], [1.48, 1.96, 3.3], [5.64, 6.55, 8.78], [0.21, 0.37, 5.05], [5.58, 6.57, 1.47], [0.01, 8.43, 6.23], [3.58, 4.08, 4.54], [4.37, 0.03, 5.28], [6.65, 5.55, 4.28], [6.98, 7.15, 0.64], [3.42, 5.25, 3.29], [7.64, 0.79, 4.53], [3.44, 8.59, 6.57]]}}, "density": {"method": "It's an input.", "g_per_cm3": 2.48}, "pressure": {"method": "The static pressure at that density, in r²SCAN+rVV10 by our DFT code.", "known_error": "It was within 1.5 GPa of VASP's in 19 films. It depends on the quench, and isn't a prediction of a deposited film's stress.", "gpa": 9.6}, "thermal_conductivity": {"method": "Calculated by the harmonic theory of Allen and Feldman, in r²SCAN+rVV10 without spin, by our plane-wave PAW DFT code. That relaxed the cell's atoms again at its volume, to 0.003 eV/Å, and found its force constants by perturbation theory, at 500 eV and the k-point (¼, ¼, ¼). They were interpolated to 4×4×4 wavevectors. The long-ranged forces of the Born charges are left out in this cell, and the levels there are smeared by 0.05 eV. A mode's diffusivity sums its couplings to the others by the heat flux, and we gave that sum's delta function a Gaussian's standard deviation of 2.8 meV, which is four spacings of the lower half of the modes. The modes have Bose–Einstein statistics, and the structure is frozen at every temperature. Anharmonicity, the long free paths of sound waves, any electrons' heat and a film's interfaces are left out.", "known_error": "It failed its check, and can read far too low. For 17 films of silicon nitride, silicon and carbon at room temperature, it gave a median 0.7 of the measured value, and 0.4 to 1.0 for eight in ten. It told them apart no better than one constant does. Hydrogenated silicon came out at a third of the measured value, and a bulk diamond-like carbon at under a tenth. Three carbon films read 0.8 to 1.5 at room temperature, and 0.4 to 0.9 at 100 K.", "cautions": ["Some of these results are doubtful; see the notes after them."], "at_300_k_w_per_m_k": 1.59, "along_x_y_and_z_at_300_k_w_per_m_k": [1.75, 1.73, 1.28], "by_temperature_w_per_m_k": {"100 K": 0.376, "150 K": 0.696, "200 K": 1.02, "250 K": 1.33, "300 K": 1.59, "400 K": 1.99, "500 K": 2.27, "600 K": 2.46}, "notes_on_the_results": {"cautions": ["In this cell, halving or doubling the Gaussian changes the value at 100 K by 28%.", "Its response to a field was very uneven, or off by over 10% by the program's estimate, so it was run again without the field."]}}, "notes_on_the_results": {"remarks": ["1 of the 6 melts ended with crystallites or stacked layers, and is left out."]}, "run_times": ["r²SCAN+rVV10 relaxation, perturbation theory with a field and Allen–Feldman sums in our DFT code (120 atoms): 538 s on 16 vCPUs (AMD EPYC).", "r²SCAN+rVV10 relaxation, perturbation theory and Allen–Feldman sums in our DFT code (120 atoms): 350 s on 16 vCPUs (AMD EPYC)."]}